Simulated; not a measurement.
{"formula": "Y4MgZn3", "space_group": "Pmmm", "property": "relaxed structure and formation energy", "method": {"name": "r²SCAN", "program": "dft", "known_error": "On alloys and other crystals with few anions or none in our tests, it missed measured formation enthalpies by 0.05 eV per atom and volumes by 1.5% on average. Its competing phases and elements may have used any of our builds. Put on one zero, their energies agreed within 0.13 meV per atom in nine of ten, but about one magnetic run in fifty ended in another state."}, "notes": ["A learned potential took the relaxation's first steps, and DFT finished it. No distortion of lower symmetry was looked for, except any that an order of spins or orbitals brings, so the crystal may be unstable against one.", "The hull is built from a list of measured and predicted phases of these elements, in the same method. Most of those were relaxed by a learned potential and then loosely by DFT, which in a few left the potential's cell as it was.", "In our tests the cohesive energies of 22 transition metals missed by 0.4 eV per atom on average, and a compound carries its elements' errors in proportion.", "The states at the Fermi level are averaged over about 0.1 eV.", "A label such as Y1 counts that element's sites, in the structure's order.", "The formation energy is relative to hcp Y (ferromagnetic in r²SCAN, unlike the real metal; the moments lower that metal by about 40 meV per Y atom), hcp Mg and hcp Zn.", "Our list of phases has no other structure of this formula, so none was compared."], "values": {"formation_energy_eV_per_atom": -0.301, "energy_above_hull_meV_per_atom": 16, "cohesive_energy_eV_per_atom": 3.13, "band_gap_eV": 0.0, "states_at_fermi_level_per_eV_per_atom": 0.96, "unenhanced_sommerfeld_coefficient_mJ_per_K2_per_mol_of_atoms": 2.27, "density_g_per_cm3": 5.03, "volume_Å3_per_atom": 23.78, "magnetic_order": "none", "dimensions_of_bonding": 3, "is_polar": false, "nearest_neighbours_Å": {"Y–Zn": 3.03, "Y–Mg": 3.14}, "neighbours": {"Y1": "4 Zn at 3.07 Å, 4 Mg at 3.14 Å and 6 Y (2 at 3.63 and 4 at 3.71 Å)", "Y2": "8 Zn (4 at 3.14 and 4 at 3.20 Å) and 6 Y (4 at 3.53 and 2 at 3.63 Å)", "Y3": "6 Zn (2 at 3.03 and 4 at 3.15 Å), 2 Mg at 3.24 Å and 6 Y (2 at 3.53, 2 at 3.63 and 2 at 3.71 Å)", "Mg": "8 Y (4 at 3.14 and 4 at 3.24 Å), 4 Zn at 3.56 Å and 2 Mg at 3.63 Å", "Zn1": "8 Y (4 at 3.03 and 4 at 3.14 Å) [cube]", "Zn2": "8 Y (2 at 3.07, 4 at 3.15 and 2 at 3.20 Å)"}, "shortest_distances_of_other_pairs_Å": {"Zn–Zn": 3.63}, "lowest_mixture_of_other_formulas": [{"formula": "Y2Zn", "space_group": "Pnma", "share_of_atoms": 0.375, "formation_energy_eV_per_atom": -0.273, "structure_is_from": "OQMD"}, {"formula": "YMgZn", "space_group": "P-62m", "share_of_atoms": 0.375, "formation_energy_eV_per_atom": -0.317, "structure_is_from": "the Materials Project"}, {"formula": "YZn", "space_group": "Pm-3m", "share_of_atoms": 0.25, "formation_energy_eV_per_atom": -0.385, "structure_is_from": "the Materials Project"}], "energy_above_that_mixture_meV_per_atom": 16}, "structure": {"cell": {"a": 3.631, "b": 5.124, "c": 10.224}, "sites": [["Y", "1a", 0, 0, 0], ["Y", "1c", 0, 0, 0.5], ["Y", "2r", 0, 0.5, 0.2627], ["Mg", "1f", 0.5, 0.5, 0], ["Zn", "1h", 0.5, 0.5, 0.5], ["Zn", "2s", 0.5, 0, 0.2418]], "relaxed_in": "r²SCAN", "before_relaxation": {"source": "a calculated one from the Alexandria database", "space_group": "Pmmm", "cell": {"a": 3.651, "b": 5.126, "c": 10.249}, "sites": [["Y", "1a", 0, 0, 0], ["Y", "1c", 0, 0, 0.5], ["Y", "2r", 0, 0.5, 0.2614], ["Mg", "1f", 0.5, 0.5, 0], ["Zn", "1h", 0.5, 0.5, 0.5], ["Zn", "2s", 0.5, 0, 0.2432]]}}, "notes_on_the_results": {"notes": ["The relaxed crystal is itself among the listed phases, one from Alexandria.", "No lower state came from starting with parallel or opposed spins."]}, "run_times": {"relaxation_and_ground_state": ["The learned potential PET-MAD, first guess at the structure, which DFT may not use (8 atoms): 10 s on 4 vCPUs (Intel Xeon).", "r²SCAN single point, 13 runs (8 atoms): from 10 s (180 k-points, light settings) to 27 s (180 k-points, spin-polarised, light settings) on 4 vCPUs (AMD EPYC), summing to 4.2 min.", "r²SCAN single point, 4 runs (16 atoms, 96 k-points, spin-polarised, light settings): 9 to 11 s each on 16 vCPUs (AMD EPYC), summing to 38 s.", "r²SCAN relaxation (8 atoms, 210 k-points, 4 steps): 9 s on 16 vCPUs (AMD EPYC).", "r²SCAN single point with band energies (8 atoms, 240 k-points, bands at 228 k-points): 7 s on 16 vCPUs (AMD EPYC).", "Together these used 32 vCPU-minutes."]}}